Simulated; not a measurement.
{"film": "amorphous In–Ga–Zn oxide (In:Ga:Zn = 3:1:1)", "defect": "one added H", "method": "Plane-wave PAW DFT in VASP 6.6.1, with the potentials In_d, Ga_d_GW, Zn, O and H, at 450 eV, in a periodic amorphous cell of about 72 metal atoms, made self-consistent at the one k-point (¼, ¼, ¼). Each run begins with a rough one in PBEsol, which in a charged cell gives a BRMIX warning, as it starts from neutral atoms. Every run is a single point at a structure that r²SCAN relaxed in our DFT code, in a cell that a learned potential had quenched. A defect's structure is a minimum from a search about one site. It needn't be the lowest there, nor its charge the stable one. The cell has one defect for about 100 O, and a uniform background cancels any charge. Its O are matched to the perfect film's by the least movement, which also names any vacant site, and a distance from the defect is from the nearest of that site and its H. r²SCAN and LAK are meta-GGAs, and HSE06 is a screened hybrid. A quadrupole coupling, as NMR sees it, is C_Q = eQV_zz/h, where V_zz is the largest principal value in size of the electric field gradient at the nucleus, with the atoms at rest and no spin. η is that tensor's asymmetry, from 0 to 1, and near 1 the sign of C_Q means little. Q is 2.85783 for ²H, −25.58 for ¹⁷O, 772 for ¹¹⁵In, 107 for ⁷¹Ga and 122 for ⁶⁷Zn, in mb (Pyykkö, Mol. Phys. 116, 1328, 2018), the last good to 8%. The cores are frozen, so their polarisation is left out. The atoms described are any H, any hydroxyl's O, the nearest metal to any H on metal and, where electrons are trapped, the nearby metal or pair of metals whose spheres gain most s electrons in r²SCAN. Beside an H, those must also match the metals that hold the electrons in our DFT code. If that leaves no O or no metal, the most changed one is added, which is that within 4 Å whose 1s level the defect moves most, up or down. In, Ga and Zn count as bonded to O within 2.65, 2.35 and 2.5 Å, and to H within 2.45, 2.2 and 2.25, and H to O within 1.3.", "film's_making": "The film is modelled by 8 cubic, periodic and stoichiometric cells of 168 atoms, with no surface and no hydrogen of their own. A learned potential cooled each from a melt, at 10 K/ps from 1,900 to 700 K, at no pressure. r²SCAN relaxed the cells to zero pressure, though a cube keeps a shear stress of about 1 GPa, and aged them: it put a vacancy (neutral, and +2) or a proton at each O, or a hydride beside each metal atom, relaxed, undid that and relaxed again, and kept any form that was over 0.04 eV lower with no O–O or metal–metal bond. A wider search can still find lower ones. A sputtered or ALD film isn't made so, and its structure may differ.", "known_errors": "Against PySCF's r²SCAN with all electrons in 11 small molecules, the gradients at In, Ga and Zn were on average 10 to 12% too small with the usual potentials, and 2 to 4% with semicore ones, which free the next s and p shells. With either they were about 4% too small at O, and 3% too large at H. In four cells of amorphous InGaZnO₄, semicore potentials raised In's by 10%, Ga's by 9% and Zn's by 4%. No value here is corrected for that. In five defects' cells with the usual potentials, a cutoff of 600 eV or four k-points moved an element's in r²SCAN by under 1% on average. No larger cell was tried, and no second code has repeated a film.", "lab_check": "Against seven measured couplings of Zn, Ga and O in crystalline oxides and hydroxides, r²SCAN's median miss was 20%, which misses our bar of 15%, LAK's 20% and HSE06's 18%. r²SCAN's were 20 to 26% too small at three Ga, 43% at the one Zn, and up to 17% too large at three O. With semicore potentials, which we tried afterwards, its median miss was 18%. We found none at In or H, or in a film.", "series": "Quadrupole couplings: added H atoms in amorphous In–Ga–Zn oxide (In:Ga:Zn = 3:1:1)", "cell": {"name": "cell 2, site 106", "atoms_with_no_defect": "In42 Ga14 Zn14 O98", "side_Å": 12.91, "film's_density_g/cm³": 6.27}, "charge": "−1", "hydrogen_is": "H on metal", "atoms_within_4_Å_of_the_defect_or_described_below,_by_their_numbers_in_this_cell,_xyz_in_Å": "H 168: 0.00 0.00 0.00; In 35: -1.29 -1.47 -0.01; In 9: 0.43 1.85 0.70; O 83: -1.09 2.42 -0.62; O 158: 2.54 -0.38 0.98; In 23: 2.46 0.15 -1.33; O 81: 0.34 -2.76 0.41; O 99: 0.41 0.94 2.65; O 165: -2.79 -0.20 -0.55; In 26: -0.73 1.44 -2.41; O 86: 0.91 0.14 -2.76; O 121: 1.90 2.16 -0.80; O 164: -1.03 -1.41 2.44; In 8: 1.17 -1.09 2.59; O 152: -0.75 -2.20 -2.07; O 106: -2.49 1.35 1.79; O 157: 2.42 -2.03 -1.17; Ga 48: 0.83 -3.01 -1.48; In 29: -1.58 0.51 3.40; O 124: -2.24 0.11 -3.30", "about_this_form": ["This form came from a search for H on metal, which usually isn't the lowest at this charge: in r²SCAN a hydroxyl beside a metal–metal bond is often lower.", "The film doesn't go back once this defect is undone, so its changes include a lasting rearrangement."], "nuclei": [{"nucleus": "²H of atom 168", "is": "an H on metal", "neighbours_(and_how_many_O_each_metal_has)": "In at 1.96 Å (5 O), In at 2.03 Å (5 O); nearest O at 2.72 and 2.75 Å", "C_Q_MHz": {"r²SCAN": 0.047, "LAK": 0.049, "HSE06": 0.049}, "η": {"r²SCAN": 0.12, "LAK": 0.12, "HSE06": 0.13}}, {"nucleus": "¹⁷O of atom 165", "is": "the most changed O within 4 Å", "neighbours_(and_how_many_O_each_metal_has)": "Ga at 1.82 Å (5 O), In at 2.04 Å (5 O), In at 2.12 Å (6 O)", "from_the_defect_Å": 2.85, "in_the_perfect_film": "Ga at 1.84 Å (5 O), In at 2.06 Å (6 O), In at 2.15 Å (6 O)", "moved_from_there_Å": 0.19, "in_the_perfect_film_in_r²SCAN": {"C_Q_MHz": -3.51, "η": 0.64}, "C_Q_MHz": {"r²SCAN": 4.59, "LAK": 4.25, "HSE06": 4.82}, "η": {"r²SCAN": 0.91, "LAK": 0.96, "HSE06": 0.89}}, {"nucleus": "¹¹⁵In of atom 35", "is": "the nearest metal to an H on metal", "neighbours": "O at 2.04, 2.12, 2.23, 2.25 and 2.46 Å; H at 1.96 Å; nearest metal Ga at 3.00 Å", "from_the_defect_Å": 1.96, "in_the_perfect_film": "O at 2.06, 2.11, 2.20, 2.24, 2.28 and 2.51 Å; nearest metal Ga at 3.00 Å", "moved_from_there_Å": 0.19, "in_the_perfect_film_in_r²SCAN": {"C_Q_MHz": -288, "η": 0.38}, "C_Q_MHz": {"r²SCAN": -280, "LAK": -279, "HSE06": -297}, "η": {"r²SCAN": 0.98, "LAK": 0.97, "HSE06": 0.94}}], "other_atoms_within_4_Å": {"columns": "the atom (and its neighbours), its distance from the defect in Å, C_Q in MHz in the perfect film in r²SCAN, the same here in r²SCAN, LAK and HSE06, and η here in r²SCAN", "rows": ["In 9 (5 O and 1 H, was 6 O) 2.03 181 -167 -166 -177 0.69", "O 83 (In3) 2.72 3.58 5.69 5.23 6.00 0.66", "O 158 (In4) 2.75 -1.80 2.05 1.92 2.15 0.84", "In 23 (5 O) 2.80 254 236 234 248 0.66", "O 81 (In2Ga, was In3Ga) 2.81 -1.43 -1.66 -1.55 -1.75 0.69", "O 99 (In4) 2.84 2.94 2.32 2.21 2.44 0.87", "In 26 (5 O) 2.90 199 179 178 186 0.88", "O 86 (In3, was In4) 2.91 2.40 6.29 5.77 6.60 0.26", "O 121 (In4) 2.99 2.22 2.65 2.49 2.83 0.42", "O 164 (In4) 2.99 1.31 0.94 0.92 0.96 0.45", "In 8 (6 O, was 7 O) 3.04 160 144 142 152 0.86", "O 152 (In2Ga) 3.11 4.98 5.03 4.70 5.28 0.84", "O 106 (In3) 3.35 4.93 5.30 4.85 5.57 0.33", "O 157 (In3Ga) 3.37 2.54 2.35 2.31 2.38 0.44", "Ga 48 (5 O) 3.45 7.4 6.4 6.4 6.6 0.48", "In 29 (6 O) 3.78 193 197 196 206 0.41", "O 124 (In2Ga2) 3.99 2.92 2.50 2.35 2.65 0.89"]}, "run_times": ["r²SCAN ground state, with core levels and field gradients, in VASP, 2 runs (168 to 169 atoms): 664 to 895 s each on 16 vCPUs (AMD EPYC).", "LAK ground state, with core levels and field gradients, in VASP (169 atoms): 900 s on 16 vCPUs (Intel Xeon).", "HSE06 ground state, with core levels and field gradients, in VASP (169 atoms): 3,233 s on 16 vCPUs (Intel Xeon)."]}